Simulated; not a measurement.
{"formula": "Hf2V2GeSi", "space_group": "P4mm", "property": "Bader charges", "method": {"name": "r²SCAN, with Bader's analysis of the density", "program": "our DFT code", "known_error": "In our tests on over 100 crystals, our DFT code's and VASP's mean charges of an element differed by 0.01 e in the median, and by about 0.3 e at most, in perchlorates, where our DFT code's match a calculation with all the electrons."}, "notes": ["A Bader charge is not an oxidation state: in a salt it's usually smaller, and in an alloy it also counts how the atoms share the space.", "Our own script averages the atoms' charges, and gives any maximum of the density on a bond between two like atoms of a non-metal or metalloid to those atoms.", "Electrons between the atoms, as in an electride, count as an atom's unless the density has a maximum there.", "The values leave out spin–orbit coupling."], "values": {"mean_charges_e": {"Hf": 1.31, "V": 0.56, "Ge": -1.84, "Si": -1.9}, "mean_basin_volumes_Å3": {"Hf": 15.2, "V": 12.0, "Ge": 21.4, "Si": 20.8}}, "structure": {"cell": {"a": 3.663, "c": 7.206}, "sites": [["Hf", "1a", 0, 0, 0], ["Hf", "1b", 0.5, 0.5, 0.2771], ["V", "2c", 0.5, 0, 0.6464], ["Ge", "1a", 0, 0, 0.3939], ["Si", "1b", 0.5, 0.5, 0.8897]], "relaxed_in": "r²SCAN", "starting_structure": "a calculated one from the Open Quantum Materials Database"}, "ground_state": {"method": "r²SCAN", "program": "our DFT code", "energy_above_hull_meV_per_atom": 0, "magnetic_order": "none"}, "run_times": {"this_property": ["Our DFT code, r²SCAN single point with Bader charges (6 atoms, 968 k-points): 42 s on 4 vCPUs (AMD EPYC)."]}}